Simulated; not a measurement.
{"case": "Se in place of Ge or Si at the interface of Ti₅Si₃(0001) on Si₀.₅Ge₀.₅(111)", "method": "The results below are calculated by density functional theory, and not measured. Each follows the name of its functional. The learned potential PET-MAD relaxed 343 starting structures. From its lowest, undistorted sites and displacements of the best, r²SCAN in our DFT code (PAW, 500 eV, Gaussian smearing of 0.1 eV) relaxed 30 to 0.02 eV/Å on a shifted 3×3 k-mesh, and gave the listed sites' values on 6×6. The slab has a dipole correction. Its two ends are held, at the distance that PET-MAD's relaxation or else the clean cell gave, unless r²SCAN's stress across it was over 0.3 GPa and so reset that. HSE06, also in our DFT code, ran on the whole cell at r²SCAN's structures. Its value is its difference from r²SCAN on 4×4, added to r²SCAN's. Taking that on 3×3 instead moves the energies and shifts that are given by up to 0.02 eV. For 4 of HSE06's sites our DFT code warned that a state with a gap or unpaired electrons might lie lower, which wasn't pursued. Band edges are the bulk crystal's in the same functional, placed in the cell by the potential at its atoms. For the lower density, only each region's lowest site, and any undistorted rival of a distorted one, were relaxed again by r²SCAN in a wider cell, with spin where they had it and values on 3×3. The meshes leave a change of under about 0.03 eV between the densities unresolved. A site has spin only where a moment is given. Nothing has spin–orbit coupling.", "check_against_measurements": "This method failed its check against measurements: r²SCAN missed 14 segregation and partition energies at silicides and germanides by 0.46 eV (root mean square), against 0.28 eV for guessing zero, though nearly all of those rest on one study each and about half weren't at equilibrium. Its shifts at the lowest site missed 22 measured changes in the effective barrier, mostly at unknown densities of dopant, by 0.26 eV, against 0.29 eV for guessing no change, and had the right sign for only 11 of the 15 that were 0.1 eV or more. No measurement tested the segregation energy from the semiconductor's interior, which site is lowest, the barriers themselves, or any value in HSE06 or at the lower density.", "numerical_checks": "In 24 cases at contacts, r²SCAN single points in VASP came within 0.08 eV of our DFT code's for one segregation energy each and any shift, and a finer k-mesh moved those by up to 0.04 eV. A longer search found no lower site for that energy but for a form of Se in Si that only a dense sheet can take. A slab thinner by a fifth moved four dopants' energies at one contact by up to 0.07 eV from the semiconductor's interior and 0.13 eV from the metal's.", "limits": "This is one ordered interface at 0 K, with one dopant atom in each cell. It has no steps, dislocations, vacancies, clusters or second phases, which can dominate a real sample, and nothing tests whether so much of the dopant would dissolve.", "interface": "Calculated figures here are r²SCAN's, unless another method is named. Ti₅Si₃ (Mn₅Si₃ type, space group P6_3/mcm, with a = 7.45 and c = 5.11 Å before straining) is laid with its (0001) face on Si₀.₅Ge₀.₅(111), and its [−1 0 1 0] direction along the semiconductor's [1 1 −2]. The semiconductor has r²SCAN's own lattice, and the contact is strained to fit it, by +5.4% both along that direction and across it. That leaves it under a mean tension of 11.2 GPa, which a relaxed film lacks. That stress lowers a dopant's energy inside the contact by about 0.35 eV for each 5 Å³ that it adds, and does the opposite for one that shrinks the crystal. This orientation was picked because it fits a small cell, and needn't be the one in which a real film grows. The SiGe is an ordered stand-in for the random alloy, in which every atom has two Si and two Ge neighbours. The Si₀.₅Ge₀.₅ ends in a plane of 2 Ge and 1 Si (a whole one has 4). The next plane has 3 Ti and 3 Si, and the one over it 2 Ti and 1 Si. At the interface, 1 Si lies off the contact's own sites, and is counted with it. The bonds from the semiconductor to the contact, up to 1.2 times the sum of the covalent radii, are 7 Ge–Ti of 2.62 to 3.10 Å, 5 Si–Ti of 2.62 to 2.94 Å, 3 Ge–Si of 2.55 to 2.77 Å and 1 Si–Si of 2.38 Å. The slab has 30 Å of the semiconductor under 15 Å of the contact. The contact's far face is held on the strained crystal's sites, and is bare. The clean slab is calculated without spin, though r²SCAN would give the contact moments of up to 0.6 μB an atom. Hydrogen closes every bond of the semiconductor's far face. The learned potential PET-MAD searched over where each crystal ends and how the two lie, with single atoms of Ti and Si added or removed, and r²SCAN relaxed 9 of its lowest structures. The lowest that stayed abrupt was taken. Short anneals with that potential then found no lower arrangement of the same atoms. The search may have missed a lower structure, and kept only abrupt ones, so any mixing or further reaction of the two crystals is left out. The structure wasn't compared with a measured one.", "definitions": "The segregation energy is that of the cell with Se on the lowest site found at the interface, less that with it on the lowest found in one side's interior, both in place of Ge or Si. It is negative where the dopant prefers the interface, which reaches from about 4.2 Å under the boundary to 4.1 Å over it. The boundary is the height at which Si₀.₅Ge₀.₅, below, meets Ti₅Si₃. The energies in sites count from that lowest site at the interface. Every cell is neutral and has one dopant, so in an interior too the dopants form a sheet. Its carriers can pass to the other side, 1 to 2 nm away, so that reference isn't a bulk crystal's at a set Fermi level. The shift is the doped cell's barrier for electrons less the clean cell's, from the electrostatic potential at the deep atoms of each side, so that it includes any band bending in the first 1 to 2 nm. The barrier for holes changes by as much the other way. A barrier lies between the Fermi level and a band edge of bulk Si₀.₅Ge₀.₅, and is negative where the Fermi level is in that band. Se was also tried in place of Ti or as an interstitial, with DFT only where the potential put that near the lowest. Sites that replace different atoms are compared at the chemical potentials that the crystals Si, Ge and Ti₅Si₃ set.", "warnings": ["In r²SCAN the fit leaves Ti₅Si₃ under a mean tension of 11.2 GPa, which can move a misfitting dopant's energy there by tenths of an eV from a relaxed film's.", "Some of these results are doubtful; see the notes after them."], "dopant_density_in_1e14_per_cm2": 1.88, "segregation_energy_eV": {"from the interior of Si₀.₅Ge₀.₅": {"r2SCAN": -2.5, "HSE06": -2.52}, "from the interior of Ti₅Si₃": {"r2SCAN": -0.71, "HSE06": -0.71}}, "electron_barrier_shift_eV": {"r2SCAN": -0.02, "HSE06": -0.04}, "lowest_site_at_the_interface": {"relaxed_in": "r2SCAN", "place": "the second atomic layer of Ti₅Si₃", "sort": "in place of Si", "height_over_the_boundary_A": 2.0, "neighbours": "6 Ti at 2.49 to 2.59 Å", "replaces_atom": 105}, "partition_energy_eV": {"inside Ti₅Si₃ less inside Si₀.₅Ge₀.₅": {"r2SCAN": -1.79, "HSE06": -1.81}}, "barriers_eV": {"r2SCAN": {"clean": {"for electrons": 0.47, "for holes": 0.13}, "doped": {"for electrons": 0.45, "for holes": 0.15}}, "HSE06": {"clean": {"for electrons": 0.62, "for holes": 0.3}, "doped": {"for electrons": 0.58, "for holes": 0.34}}}, "at_a_lower_density_in_r2SCAN": {"dopant_density_in_1e14_per_cm2": 0.63, "segregation_energy_eV": {"from the interior of Si₀.₅Ge₀.₅": -2.66, "from the interior of Ti₅Si₃": -0.74}, "electron_barrier_shift_eV": -0.01, "neighbours_at_the_interface": "6 Ti at 2.50 to 2.60 Å"}, "over_all_sorts_of_site_in_r2SCAN": {"lowest_sort": {"at the interface": "in place of Si", "inside Si₀.₅Ge₀.₅": "in place of Ge", "inside Ti₅Si₃": "as an interstitial"}, "segregation_energy_eV": {"from the interior of Si₀.₅Ge₀.₅": -2.5, "from the interior of Ti₅Si₃": 1.64}, "electron_barrier_shift_eV": -0.02}, "sites": [{"relaxed_in": "r2SCAN", "place": "the interior of Si₀.₅Ge₀.₅", "sort": "in place of Ge", "height_over_the_boundary_A": -16.7, "neighbours": "2 Si at 2.54 to 2.55 Å and 2 Ge at 2.58 to 2.67 Å", "replaces_atom": 34, "counts_as_the_interface": false, "energy_eV": {"r2SCAN": 2.5, "HSE06": 2.52}, "raises_the_upper_ends_levels_against_the_lowers_by_eV": {"r2SCAN": 0.53}}, {"relaxed_in": "r2SCAN", "place": "the interior of Si₀.₅Ge₀.₅", "sort": "in place of Si", "height_over_the_boundary_A": -16.5, "neighbours": "2 Si at 2.41 to 2.60 Å and 2 Ge at 2.69 to 2.70 Å", "replaces_atom": 36, "counts_as_the_interface": false, "energy_eV": {"r2SCAN": 2.56}, "raises_the_upper_ends_levels_against_the_lowers_by_eV": {"r2SCAN": 0.57}}, {"relaxed_in": "r2SCAN", "place": "the sixth atomic layer of Si₀.₅Ge₀.₅", "sort": "in place of Si", "height_over_the_boundary_A": -8.0, "neighbours": "2 Si at 2.43 to 2.58 Å and 2 Ge at 2.65 to 2.66 Å", "replaces_atom": 65, "counts_as_the_interface": false, "energy_eV": {"r2SCAN": 2.42}, "raises_the_upper_ends_levels_against_the_lowers_by_eV": {"r2SCAN": 0.49}}, {"relaxed_in": "r2SCAN", "place": "the third atomic layer of Si₀.₅Ge₀.₅", "sort": "in place of Ge", "height_over_the_boundary_A": -4.0, "neighbours": "2 Si at 2.44 to 2.46 Å and 1 Ge at 2.58 Å", "replaces_atom": 77, "counts_as_the_interface": true, "energy_eV": {"r2SCAN": 1.24, "HSE06": 1.19}, "electron_barrier_shift_eV": {"r2SCAN": -0.4, "HSE06": -0.5}}, {"relaxed_in": "r2SCAN", "place": "the first atomic layer of Si₀.₅Ge₀.₅", "sort": "in place of Ge", "height_over_the_boundary_A": -1.0, "neighbours": "2 Ti at 2.52 to 2.62 Å and 1 Si at 2.61 Å", "replaces_atom": 81, "an_atom_beside_it_bonds_to_one_beside_its_copy_in_the_next_cell": true, "largest_move_of_another_atom_A": 0.8, "counts_as_the_interface": true, "energy_eV": {"r2SCAN": 0.34}, "electron_barrier_shift_eV": {"r2SCAN": null}}, {"relaxed_in": "r2SCAN", "place": "the first atomic layer of Ti₅Si₃", "sort": "in place of Si", "height_over_the_boundary_A": 1.2, "neighbours": "6 Ti at 2.57 to 2.97 Å, 1 Si at 2.87 Å and 1 Ge at 2.95 Å", "replaces_atom": 92, "counts_as_the_interface": true, "energy_eV": {"r2SCAN": 0.54}, "electron_barrier_shift_eV": {"r2SCAN": 0.04}}, {"relaxed_in": "r2SCAN", "place": "the first atomic layer of Ti₅Si₃", "sort": "in place of Si", "height_over_the_boundary_A": 1.3, "neighbours": "6 Ti at 2.52 to 2.81 Å", "replaces_atom": 93, "counts_as_the_interface": true, "energy_eV": {"r2SCAN": 0.49}, "electron_barrier_shift_eV": {"r2SCAN": 0.05}}, {"relaxed_in": "r2SCAN", "place": "the second atomic layer of Ti₅Si₃", "sort": "in place of Si", "height_over_the_boundary_A": 2.0, "neighbours": "6 Ti at 2.49 to 2.59 Å", "replaces_atom": 105, "counts_as_the_interface": true, "energy_eV": {"r2SCAN": 0.0, "HSE06": 0.0}, "electron_barrier_shift_eV": {"r2SCAN": -0.02, "HSE06": -0.04}}, {"relaxed_in": "r2SCAN", "place": "the interior of Ti₅Si₃", "sort": "as an interstitial", "height_over_the_boundary_A": 7.2, "neighbours": "6 Ti at 2.49 to 2.50 Å", "counts_as_the_interface": false, "energy_eV": {"r2SCAN": -1.64}}, {"relaxed_in": "r2SCAN", "place": "the interior of Ti₅Si₃", "sort": "in place of Si", "height_over_the_boundary_A": 8.5, "neighbours": "9 Ti at 2.70 to 2.96 Å", "replaces_atom": 113, "counts_as_the_interface": false, "energy_eV": {"r2SCAN": 0.71, "HSE06": 0.71}}, {"relaxed_in": "r2SCAN", "place": "the interior of Ti₅Si₃", "sort": "as an interstitial", "height_over_the_boundary_A": 9.7, "neighbours": "6 Ti at 2.49 Å", "counts_as_the_interface": false, "energy_eV": {"r2SCAN": -1.54}}], "change_in_an_electrons_potential_energy": {"about": "In r²SCAN, with the dopant on that lowest site: the median over the other atoms in slices of 4 Å, against the deep atoms of Si₀.₅Ge₀.₅.", "height_over_the_boundary_A": [-30, -27, -23, -18, -14, -11, -6, -2, 2, 6, 10, 14], "eV": [0.0, 0.0, 0.0, 0.0, 0.0, 0.0, 0.0, 0.0, -0.03, 0.01, 0.03, 0.03]}, "why_null": ["For a shift in sites: a site's form may exist only in a dense sheet, and no wider cell bore it out."], "structures": {"about": "Cartesian positions in Å, both relaxed in r²SCAN. The doped one has the lowest site at the interface, and began from PET-MAD's relaxed structure. Atoms count from 1.", "cell": [[3.9236, 6.7959, 0.0], [-7.8472, 0.0, 0.0], [0.0, 0.0, 60.7639]], "boundary_z": 38.28, "held_atoms": [1, 2, 3, 4, 13, 14, 15, 16, 25, 26, 27, 28, 131, 132, 133, 134, 135, 136, 137, 138], "clean": ["Si -3.925 4.602 8.063", "Ge -1.963 3.435 8.769", "Ge -1.963 1.110 8.037", "Si -0.001 0.017 8.863", "Si 0.001 0.054 11.219", "Ge -1.961 5.701 11.991", "Ge -1.964 3.386 11.210", "Si -0.003 2.272 12.037", "Si 0.000 2.311 14.403", "Ge -5.886 1.172 15.193", "Ge -1.965 5.651 14.429", "Si -0.003 4.526 15.238", "Si -0.001 4.602 8.062", "Ge 1.960 3.435 8.769", "Ge -5.887 1.110 8.037", "Si -3.925 0.017 8.862", "Si -3.923 0.054 11.218", "Ge 1.962 5.701 11.991", "Ge -5.888 3.386 11.210", "Si -3.927 2.272 12.035", "Si -3.924 2.310 14.402", "Ge -1.963 1.172 15.194", "Ge 1.958 5.651 14.429", "Si -3.927 4.526 15.235", "H -3.925 4.667 6.569", "H -1.963 1.046 6.500", "H -0.001 4.667 6.569", "H -5.888 1.046 6.500", "Si -0.001 4.568 17.606", "Ge 1.962 3.433 18.399", "Ge -5.889 1.119 17.632", "Si -0.004 6.786 18.439", "Si -3.925 0.032 20.810", "Ge 1.962 5.694 21.603", "Ge -5.888 3.380 20.836", "Si -3.928 2.251 21.643", "Si -3.925 2.294 24.014", "Ge -1.960 1.160 24.802", "Ge 1.960 5.640 24.041", "Si -3.930 4.511 24.857", "Si -3.928 4.553 27.234", "Ge -1.956 3.418 28.010", "Ge -1.960 1.107 27.238", "Si -3.928 6.778 28.063", "Si 0.001 0.027 30.443", "Ge -1.943 5.681 31.192", "Ge -1.951 3.361 30.449", "Si -0.014 2.236 31.330", "Si -3.924 4.567 17.602", "Ge -1.964 3.433 18.399", "Ge -1.966 1.119 17.632", "Si -3.928 6.785 18.433", "Si -0.001 0.031 20.802", "Ge -1.966 5.693 21.603", "Ge -1.967 3.380 20.836", "Si -0.005 2.250 21.631", "Si -0.002 2.292 23.998", "Ge -5.892 1.159 24.799", "Ge -1.970 5.639 24.042", "Si -0.005 4.508 24.833", "Si -0.001 4.550 27.199", "Ge 1.948 3.412 28.014", "Ge -5.897 1.105 27.233", "Si -0.007 6.773 28.014", "Si -3.925 0.025 30.373", "Ge 1.943 5.676 31.170", "Ge -5.909 3.349 30.455", "Si -3.924 2.236 31.218", "Si -0.021 2.264 33.738", "Ge -5.853 1.143 34.424", "Ge -1.909 5.637 33.627", "Si 0.007 4.500 34.562", "Si 0.105 4.795 36.967", "Ge -5.733 3.351 37.549", "Ge -5.653 0.936 36.883", "Si -3.915 2.264 33.576", "Ge -2.017 1.100 34.472", "Ge 1.905 5.627 33.595", "Si -3.932 4.529 34.270", "Si -3.913 4.677 36.593", "Ge -1.986 3.378 37.223", "Ge -2.347 0.851 36.961", "Si -0.076 0.141 37.522", "Ti -5.255 2.636 40.262", "Ti -1.227 0.363 40.229", "Ti -0.185 6.680 38.833", "Ti -3.491 4.781 39.179", "Ti -2.377 6.594 41.858", "Ti -2.340 3.151 41.785", "Ti 0.672 4.854 41.817", "Si -6.628 0.625 39.458", "Si -2.849 2.185 39.390", "Si 1.766 4.957 39.509", "Si 0.238 2.172 41.691", "Si -3.673 0.791 41.615", "Si -4.486 4.864 41.666", "Ti -1.328 0.348 42.931", "Ti -5.258 2.598 42.937", "Ti -0.344 3.162 44.219", "Ti -0.332 6.615 44.209", "Ti -3.324 4.878 44.217", "Si -6.806 0.755 44.251", "Si -2.872 2.215 44.225", "Si 1.743 4.875 44.243", "Si -1.313 4.951 40.336", "Ti -0.216 3.097 39.137", "Ti -5.260 2.613 45.488", "Ti -1.337 0.346 45.482", "Ti -2.333 6.601 46.741", "Ti -2.334 3.150 46.738", "Ti 0.657 4.875 46.744", "Si 0.196 2.221 46.737", "Si -3.729 0.731 46.738", "Si -4.404 4.877 46.739", "Ti -1.334 0.346 47.997", "Ti -5.255 2.608 50.495", "Ti -5.261 2.609 47.998", "Ti -1.335 0.343 50.497", "Ti -0.341 3.158 49.259", "Ti -0.341 6.595 49.258", "Ti -3.322 4.875 49.257", "Ti -2.324 6.590 51.761", "Ti -2.325 3.153 51.758", "Ti 0.651 4.871 51.759", "Si -6.793 0.735 49.250", "Si -2.866 2.221 49.243", "Si 1.731 4.875 49.248", "Si 0.204 2.212 51.788", "Si -3.722 0.736 51.789", "Si -4.403 4.874 51.788", "Ti -1.332 0.343 53.008", "Ti -5.255 2.608 53.008", "Ti -0.336 3.149 54.264", "Ti -0.336 6.598 54.264", "Ti -3.323 4.874 54.264", "Si -6.786 0.730 54.264", "Si -2.863 2.222 54.264", "Si 1.730 4.874 54.264"], "doped": ["Si -3.925 4.602 8.042", "Ge -1.963 3.435 8.748", "Ge -1.963 1.110 8.016", "Si -0.001 0.017 8.842", "Si -0.003 0.053 11.198", "Ge -1.966 5.700 11.972", "Ge -1.968 3.385 11.189", "Si -0.007 2.271 12.017", "Si -0.008 2.309 14.384", "Ge -5.894 1.170 15.175", "Ge -1.972 5.649 14.410", "Si -0.012 4.524 15.219", "Si -0.001 4.602 8.041", "Ge 1.960 3.435 8.748", "Ge -5.887 1.110 8.016", "Si -3.925 0.017 8.841", "Si -3.927 0.053 11.197", "Ge 1.958 5.700 11.971", "Ge -5.892 3.385 11.189", "Si -3.931 2.271 12.015", "Si -3.931 2.308 14.382", "Ge -1.971 1.170 15.175", "Ge 1.951 5.649 14.410", "Si -3.935 4.524 15.216", "H -3.925 4.667 6.548", "H -1.963 1.046 6.479", "H -0.001 4.667 6.547", "H -5.888 1.046 6.479", "Si -0.012 4.565 17.588", "Ge 1.950 3.430 18.382", "Ge -5.900 1.116 17.614", "Si -0.016 6.783 18.421", "Si -3.940 0.028 20.792", "Ge 1.946 5.690 21.586", "Ge -5.904 3.376 20.819", "Si -3.944 2.247 21.626", "Si -3.944 2.288 23.998", "Ge -1.979 1.154 24.787", "Ge 1.941 5.635 24.025", "Si -3.949 4.505 24.841", "Si -3.950 4.546 27.218", "Ge -1.979 3.411 27.996", "Ge -1.983 1.100 27.223", "Si -3.951 6.771 28.049", "Si -0.027 0.019 30.429", "Ge -1.971 5.671 31.176", "Ge -1.978 3.351 30.436", "Si -0.038 2.228 31.315", "Si -3.936 4.564 17.584", "Ge -1.976 3.430 18.381", "Ge -1.978 1.115 17.614", "Si -3.940 6.782 18.415", "Si -0.017 0.027 20.785", "Ge -1.981 5.689 21.586", "Ge -1.983 3.376 20.818", "Si -0.021 2.245 21.615", "Si -0.021 2.287 23.983", "Ge -5.911 1.153 24.784", "Ge -1.989 5.634 24.025", "Si -0.024 4.503 24.817", "Si -0.025 4.545 27.184", "Ge 1.926 3.407 27.997", "Ge -5.920 1.099 27.219", "Si -0.029 6.767 28.002", "Si -3.952 0.017 30.362", "Ge 1.916 5.669 31.161", "Ge -5.936 3.344 30.438", "Si -3.955 2.230 31.205", "Si -0.049 2.257 33.723", "Ge -5.885 1.132 34.414", "Ge -1.940 5.629 33.611", "Si -0.026 4.492 34.549", "Si 0.069 4.801 36.954", "Ge -5.761 3.336 37.523", "Ge -5.694 0.904 36.872", "Si -3.949 2.260 33.564", "Ge -2.048 1.099 34.452", "Ge 1.876 5.620 33.588", "Si -3.960 4.524 34.266", "Si -3.939 4.659 36.592", "Ge -2.008 3.365 37.232", "Ge -2.367 0.840 36.930", "Si -0.114 0.133 37.542", "Ti -5.239 2.661 40.266", "Ti -1.255 0.362 40.265", "Ti -0.207 6.689 38.814", "Ti -3.529 4.796 39.174", "Ti -2.370 6.598 41.840", "Ti -2.351 3.116 41.781", "Ti 0.687 4.847 41.825", "Si -6.714 0.765 39.477", "Si -2.883 2.128 39.362", "Si 1.787 4.958 39.486", "Si 0.255 2.150 41.702", "Si -3.663 0.808 41.661", "Si -4.489 4.869 41.692", "Ti -1.320 0.341 42.942", "Ti -5.254 2.605 42.941", "Ti -0.337 3.162 44.207", "Ti -0.328 6.609 44.206", "Ti -3.306 4.875 44.209", "Si -6.794 0.756 44.245", "Si -2.869 2.206 44.228", "Si 1.755 4.875 44.243", "Se -1.318 4.895 40.317", "Ti -0.181 3.029 39.111", "Ti -5.252 2.612 45.492", "Ti -1.324 0.343 45.485", "Ti -2.327 6.603 46.741", "Ti -2.328 3.148 46.735", "Ti 0.666 4.874 46.741", "Si 0.202 2.222 46.734", "Si -3.722 0.730 46.738", "Si -4.393 4.876 46.737", "Ti -1.326 0.345 47.997", "Ti -5.250 2.608 50.494", "Ti -5.256 2.609 47.999", "Ti -1.331 0.343 50.496", "Ti -0.335 3.156 49.256", "Ti -0.336 6.596 49.258", "Ti -3.319 4.873 49.258", "Ti -2.321 6.590 51.762", "Ti -2.323 3.153 51.757", "Ti 0.654 4.870 51.758", "Si -6.788 0.735 49.250", "Si -2.860 2.221 49.241", "Si 1.735 4.875 49.247", "Si 0.206 2.211 51.788", "Si -3.720 0.735 51.788", "Si -4.400 4.874 51.788", "Ti -1.332 0.343 53.008", "Ti -5.255 2.608 53.008", "Ti -0.336 3.149 54.264", "Ti -0.336 6.598 54.264", "Ti -3.323 4.874 54.264", "Si -6.786 0.730 54.264", "Si -2.863 2.222 54.264", "Si 1.730 4.874 54.264"]}, "notes_on_the_results": {"warnings": ["In r²SCAN the segregation energy from Si₀.₅Ge₀.₅ changes by −0.16 eV at the lower density, so the main value isn't a lone dopant's.", "Inside Ti₅Si₃, r²SCAN puts Se 2.35 eV lower as an interstitial, so the main value from there isn't counted from its lowest site.", "In r²SCAN Se lies lower inside Ti₅Si₃ than on any site that was found at the interface."]}, "run_times": ["r²SCAN relaxation in our DFT code, 34 runs (138 to 139 atoms): 259 to 769 s each on 16 vCPUs (AMD EPYC, Intel Xeon).", "search of the dopant's sites with the learned potential PET-MAD (138 atoms): 1,086 s on 16 vCPUs (AMD EPYC).", "r²SCAN single point in our DFT code, 29 runs (2 to 139 atoms): 5 to 667 s each on 16 vCPUs (AMD EPYC).", "HSE06 single point in our DFT code, 5 runs (138 atoms): 342 to 571 s each on 60 vCPUs (AMD EPYC, Intel Xeon).", "HSE06 single point in our DFT code, 5 runs (138 atoms): 267 to 370 s each on 32 vCPUs (AMD EPYC).", "HSE06 single point in our DFT code, 2 runs (2 atoms): 6 to 7 s each on 16 vCPUs (AMD EPYC).", "r²SCAN relaxation in our DFT code, 2 runs (414 atoms): 837 to 1,042 s each on 32 vCPUs (AMD EPYC).", "r²SCAN single point in our DFT code, 4 runs (414 atoms): 420 to 651 s each on 60 vCPUs (Intel Xeon).", "run in our DFT code that needed a larger machine, 2 runs (414 atoms): 899 to 1,038 s each on 32 vCPUs (AMD EPYC).", "r²SCAN relaxation in our DFT code, 2 runs (414 atoms): 756 to 1,317 s each on 60 vCPUs (Intel Xeon).", "r²SCAN band edges of a bulk crystal in our DFT code, 2 runs (4 atoms): 8 to 9 s each on 16 vCPUs (AMD EPYC).", "HSE06 band edges of a bulk crystal in our DFT code (4 atoms): 20 s on 16 vCPUs (AMD EPYC)."]}